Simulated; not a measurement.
{"formula": "V2Co3Ir3", "space_group": "Pmmm", "property": "magnetic ground state among collinear orders", "method": {"name": "r²SCAN", "program": "dft", "known_error": "On metals of V to Ni other than oxides and halides in our tests, it told rightly whether a magnet has a net moment or is an antiferromagnet in 82 of 96, made strong magnets' net moments 14% too large on average, and gave moments to 13 of 22 that have no magnetic order. Its competing phases and elements may have used any of our builds. Put on one zero, their energies agreed within 0.13 meV per atom in nine of ten, but about one magnetic run in fifty ended in another state."}, "notes": ["The moments are spins alone, and a site's is that within a sphere whose radius is about 0.4 of its atom's shortest bond.", "A label such as Co1 counts that element's sites, in the structure's order.", "The values with spin–orbit coupling rest on a further run, with no atom moved and the spins started along c. All the others leave it out.", "r²SCAN puts the magnetic metals Cr, Fe and Co too low in energy beside many of their compounds, so one that has been made can seem unstable, most of all where that element is among its competing phases.", "Plain r²SCAN's moments in the antiferromagnetic metals that we tested were about right where the measured ones are large, but 1 to 2 μB too high where those are about 2 μB or less. Plain r²SCAN also gives moments, small or large, to many metals that have no magnetic order."], "caution": "Some of these results are doubtful; see the notes after them.", "structure": {"cell": {"a": 3.72, "b": 3.723, "c": 7.226}, "sites": [["V", "2q", 0, 0, 0.2476], ["Co", "1e", 0, 0.5, 0], ["Co", "2t", 0.5, 0.5, 0.2482], ["Ir", "1b", 0.5, 0, 0], ["Ir", "1d", 0.5, 0, 0.5], ["Ir", "1g", 0, 0.5, 0.5]], "relaxed_in": "r²SCAN", "starting_structure": "a calculated one from the Alexandria database"}, "values": {"magnetic_order": "antiferromagnetic", "kind_of_order_is_decided_in_this_method": false, "net_moment_μB_per_formula_unit": 0.0, "site_moments_μB": {"Co1": [1.54, -1.54], "Co2": [1.19, -1.19]}, "with_spin_orbit": {"sizes_of_spin_moments_μB": {"Co": {"from": 1.17, "to": 1.54}}}, "without_it_on_the_same_k_points": {"sizes_of_spin_moments_μB": {"Co": {"from": 1.19, "to": 1.55}}}, "list_of_orders": [{"order": "Co opposed to V (spins opposed in none of the Co1–Co2 pairs at 2.57 Å, all of the Co1–V pairs at 2.58 Å, none of the Co2–Co2 pairs at 3.66 Å, none of the Co1–Co1 pairs at 3.74 Å and none at 3.75 Å) (0.9 μB on V and 1.6 μB on Co)", "energy_meV_per_magnetic_atom": 0}, {"order": "spins opposed in none of the Co1–Co2 pairs at 2.57 Å, all of the Co1–V pairs at 2.58 Å, all of the Co2–Co2 pairs at 3.66 Å, none of the Co1–Co1 pairs at 3.74 Å and none at 3.75 Å (0.5 μB on V)", "energy_meV_per_magnetic_atom": 0.2}, {"order": "the ground state's order (spins opposed in all of the Co1–Co2 pairs at 2.57 Å, all of the Co2–Co2 pairs at 3.66 Å, none of the Co1–Co1 pairs at 3.74 Å and all at 3.75 Å)", "energy_meV_per_magnetic_atom": 3.1}]}, "ground_state": {"method": "r²SCAN", "program": "dft", "energy_above_hull_meV_per_atom": 81}, "notes_on_the_results": {"notes": ["By their coarse meshes of k-points, the list's energies can be several meV off.", "The magnetic order is undecided, since the lowest states are too close to rank with confidence. One of them has a net moment of 3.1 μB per formula unit, and the values are for another. Spins are opposed in all of the Co1–Co2 pairs at 2.58 Å and in none of the Co2–Co2 pairs at 3.59 Å.", "This is the lowest state found from 36 collinear starts. The list's distances and energies, per Co, are from rougher runs with fewer k-points, on the structure relaxed from parallel spins. With the two compared states relaxed and with the full k-points, this state lies 1.9 meV per Co below the state that parallel spins led to. The order that is lowest in the list ends 1.9 meV per Co above this one. Some spins of a parallel start turned over by themselves, so there is no relaxed parallel state to compare with. The list leaves out further states, from +8.7 up."]}}